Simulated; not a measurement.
{"formula": "Mg3ZnO4", "space_group": "R-3m", "property": "orbital make-up of the electronic states", "method": {"name": "r²SCAN, with Löwdin's projections of the states", "program": "our DFT code", "known_error": "In our tests on 61 crystals, our DFT code and VASP agreed within 0.05 eV on a centre and 1 point on a share nine times in ten, but another choice of orbitals often changes a share by 10 to 60% of itself, and typically moves a centre by 0.1 eV, or by 0.3 for an early metal's d and 0.7 for a metal's p."}, "notes": ["Our DFT code projects the states on free atoms' orbitals, made orthogonal by Löwdin's method, and our own script averages over energy, so counts and shares are approximate.", "A shell's centre is the mean energy of the middle 80% of its filled states, over all its element's atoms, and its marks are the means around their 10% and 90% points. Its count includes its share of the bonds, so a formally empty shell has one too.", "What a shell has below the lowest energy that is counted, as in the 2s bands of N, O and F, is left out, so its count can be short.", "In our tests against measurement (in arXiv:1505.05245 and arXiv:2007.11150), r²SCAN put the d states of Zn and Cd 1.6 to 3.2 eV too high.", "Energies are from the valence-band top, and states are counted down to −12 eV, or −17 for Zn 3d. A shell may have gaps between its marks, so its centre is a mean and needn't be a level. Weight in a distant band can pull a mark far out, and the centre too.", "The shares of the highest filled and the lowest empty state are means over any states that are degenerate with them. Those within 0.3 eV can differ, since a flatter band nearby can outweigh that state.", "The remaining notes are on the crystal's structure and ground state.", "The gap in r²SCAN is typically 20 to 30% too narrow, by our tests."], "caution": "Some of these results are doubtful; see the notes after them.", "values": {"filled_shells": {"Zn 3d": {"electrons_per_atom": 9.9, "centre_eV": -4.28, "lower_mark_eV": -5.3, "upper_mark_eV": -2.1}, "O 2p": {"electrons_per_atom": 5.5, "centre_eV": -2.25, "lower_mark_eV": -4.7, "upper_mark_eV": -0.5}}, "shares_within_0.3_eV_of_the_valence_band_top_percent": {"O 2p": 84, "Zn 3d": 14, "the rest": 2}, "shares_within_0.3_eV_of_the_conduction_band_bottom_percent": {"O 2p": 11, "the rest": 89}, "shares_of_the_highest_filled_state_percent": {"O 2p": 86, "Zn 3d": 13, "the rest": 1}, "shares_of_the_lowest_empty_state_percent": {"O 2p": 7, "the rest": 93}}, "structure": {"cell": {"a": 2.987, "c": 29.208}, "sites": [["Mg", "3a", 0, 0, 0], ["Mg", "6c", 0, 0, 0.2503], ["Zn", "3b", 0, 0, 0.5], ["O", "6c", 0, 0, 0.1237], ["O", "6c", 0, 0, 0.3748]], "relaxed_in": "r²SCAN", "starting_structure": "a calculated one from the Materials Project"}, "ground_state": {"method": "r²SCAN", "program": "our DFT code", "energy_above_hull_meV_per_atom": 26, "magnetic_order": "none"}, "notes_on_the_results": {"notes": ["The rest of the states lies in shells that aren't named, such as most elements' outer s, or in no orbital, as between the atoms. At the conduction-band bottom it is so large that the named shells are a poor description. Most metals' empty p shells aren't projected on, so their neighbours' counts and shares take in part of that weight."]}, "run_times": {"this_property": ["Our DFT code, r²SCAN single point with density of states (8 atoms, 10×10×10 k-mesh, 21×21×21 k-mesh for the density of states): 11 s on 16 vCPUs (AMD EPYC)."]}}